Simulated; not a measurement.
{"layers_of": "CH2CHCHCH2", "formula": "C4H6", "series": "Only the coverage changes.", "face": "Rh(211)", "about": "Part of a network of reactions for the thermal atomic layer deposition of Rh on itself. The slab was cut from the crystal at rev-vdW-DF2's lattice (a = 3.811 Å), and is 8.4 Å thick, with its lowest 50% of atoms held. It has (111) terraces three atoms wide, between (100) steps. In rev-vdW-DF2's tests of this slab with Cl, CO and an adatom, a finer k-mesh than the energies' moved an energy of adsorption by up to 0.02 eV (1.3%), a wider cell (where the site was the same) by 0.006 eV (0.4%), and more held layers by 0.03 eV (1.7%), where the percentages are of those energies' mean size. The clean slab has no moment in rev-vdW-DF2, but r²SCAN+rVV10 has a magnetic state that is 2 meV an atom lower, which isn't used.", "method": "Plane-wave PAW DFT in our DFT code. rev-vdW-DF2 made the structures and vibrations, from starts that learned potentials proposed, and r²SCAN+rVV10, optB88-vdW and RPBE are single points on those structures. optB88-vdW is close kin to rev-vdW-DF2, so their agreement shows little. RPBE has no dispersion, so it binds large fragments too weakly, to the slab and to each other. A star marks what is adsorbed. Energies are electronic, with no zero-point energy unless they say so. PET-MAD ran with D3 dispersion. The slab is Rh72, with its lowest 36 atoms held, in a cell of 1.07 nm² by 27.5 Å, with a dipole correction. Its k-mesh is 2×2 shifted for structures and 3×3 for energies, which are extrapolated from a Gaussian smearing of 0.2 eV. Each energy had a search for lower electronic states. rev-vdW-DF2's also tested for a magnet, and the other methods have spin only where it found one. Each layer is the lowest that was found with every copy whole and touching the slab, and with no atom of the slab over about 1.8 Å from its site. It has to repeat with the cell, so an order that doesn't fit is missed. Copies may not come within bonding distance, of about 1.25 single bonds, except by metal, Si or B atoms, or as bare P. Nothing here tests a layer against breaking up, or against a compound of the film.", "known_errors": ["Against 9 binding energies of H, O and small molecules on Ru, Rh and Ir, derived from measurements, the mean absolute error was 0.33 eV (29% of the mean size) in rev-vdW-DF2, 0.49 (43%) in r²SCAN+rVV10, 0.33 (29%) in optB88-vdW and 0.29 (25%) in RPBE. In rev-vdW-DF2, all of them were too strong. RPBE's error is mostly that of NH₃ and two alkanes, which it binds too weakly or not at all. In rev-vdW-DF2, 7 differences between them of over 0.2 eV (0.61 on average) were 25% off, and 100% had the right sign. So rev-vdW-DF2 missed our pass mark (0.2 eV and 25%, with differences under 50% off and 85% right in sign). Trends between faces are barely tested. No measured case had a halogen, a precursor or a large ligand, or was on Mo or a compound.", "Against the 7 densest layers seen in vacuum on Ru and Rh, the mean absolute error was 0.10 of a layer (17% of the mean size) in rev-vdW-DF2, 0.14 (23%) in r²SCAN+rVV10, 0.10 (17%) in optB88-vdW and 0.08 (14%) in RPBE. Ours end where one more molecule binds by under 30 kT, partly at assumed temperatures, and Cl's and Br's were 56% and 31% too dense in rev-vdW-DF2, though slow sticking may limit the measured ones. Against 2 measured falls of binding with coverage on Ru, the mean absolute error was 0.18 eV (41% of the mean size) in rev-vdW-DF2, 0.15 (34%) in r²SCAN+rVV10, 0.18 (40%) in optB88-vdW and 0.07 (16%) in RPBE. So rev-vdW-DF2 met our pass mark (20% in the layers, and 0.2 eV and 50% in the falls). No measured case was of a large ligand, or on Mo or a compound.", "For 42 random fragments and faces, a search twice as long from another seed differed by 0.010 eV a copy on average over 216 counts (4% of their mean change with coverage), and 0.24 at worst, where no atom of the slab had moved by over 0.8 Å. Where one had, it was 0.037 eV a copy on average over 69 counts (11% of their mean change with coverage), and 0.23 at worst.", "In 54 random cases with no spin in the narrower cells, VASP's r²SCAN+rVV10 gave the changes in a copy's mean energy with coverage within 0.011 eV of this program's on average (2.4% of their mean size), and 0.05 eV at worst."], "search": "At each count the learned potential PET-MAD began 80 to 96 relaxations, of ordered and random arrangements and of changes to the lowest. Another learned potential also ranked the lowest, with short anneals. DFT relaxed up to 5 of each count, and a lower one may exist.", "reaction": "CH2CHCHCH2(g) → CH2CHCHCH2*", "how_to_read": "A further copy's energy is the mean for those added since the row before. Structures have z from the clean slab's highest atom, and leave out H. Distances between copies leave out H.", "clean_face_in_rev-vdW-DF2": {"sides_Å": [[10.44, 0.0], [-2.09, 10.23]], "repeats_of_its_smallest_cell": 6, "work_function_eV": 5.15, "highest_atoms_Å": "Rh 5.91 0.85 -2.24; Rh 5.91 9.37 -2.24; Rh 3.82 2.55 -2.24; Rh 8.00 7.67 -2.24; Rh -0.35 5.96 -2.24; Rh 1.74 4.26 -2.24; Rh 0.00 8.52 -1.37; Rh 2.08 6.82 -1.37; Rh 0.00 0.00 -1.37; Rh 4.17 5.11 -1.37; Rh 6.26 3.41 -1.37; Rh 8.35 1.70 -1.37; Rh 2.43 9.36 -0.72; Rh 4.51 7.66 -0.72; Rh 2.43 0.84 -0.72; Rh 6.60 5.95 -0.72; Rh 8.69 4.25 -0.72; Rh 0.34 2.55 -0.72; Rh 4.83 1.66 0.00; Rh 6.92 -0.05 0.00; Rh 2.75 3.36 0.00; Rh 6.92 8.48 0.00; Rh -1.43 6.77 0.00; Rh 0.66 5.07 0.00"}, "layers": [{"copies": 1, "per_nm²": 0.9, "each_further_copy_eV": {"rev-vdW-DF2": -2.88, "r²SCAN+rVV10": -3.28, "optB88-vdW": -2.78, "RPBE": -1.73, "range": "1.55 eV, 58% of their mean size (0.50 eV without RPBE)", "signs": "agree"}, "in_rev-vdW-DF2": {"copies_by_their_bonds": {"C to 1 Rh (×4)": 1}, "bonds_to_the_slab_Å": {"C–Rh": "2.10 to 2.38"}, "mean_bader_charge_e": -0.13, "work_function_eV": 4.53, "largest_move_of_a_slab_atom_Å": 0.08, "structure_Å": "C -0.05 5.84 1.99; C 1.36 5.59 1.95; C 1.91 4.26 2.10; C 3.31 3.96 2.04"}}, {"copies": 2, "per_nm²": 1.9, "each_further_copy_eV": {"rev-vdW-DF2": -2.78, "r²SCAN+rVV10": -3.16, "optB88-vdW": -2.74, "RPBE": -1.7, "range": "1.46 eV, 56% of their mean size (0.42 eV without RPBE)", "signs": "agree"}, "mean_of_all_copies_eV": {"rev-vdW-DF2": -2.83, "r²SCAN+rVV10": -3.22, "optB88-vdW": -2.76, "RPBE": -1.71}, "in_rev-vdW-DF2": {"copies_by_their_bonds": {"C to 1 Rh (×4)": 2}, "bonds_to_the_slab_Å": {"C–Rh": "2.14 to 2.19"}, "to_the_nearest_other_copy_Å": "4.35", "mean_bader_charge_e": -0.17, "work_function_eV": 4.19, "largest_move_of_a_slab_atom_Å": 0.09, "structure_Å": "C 7.36 8.17 2.17; C 6.79 9.46 2.02; C 5.37 9.73 2.14; C 4.83 11.05 2.06; C 3.18 3.05 2.17; C 2.62 4.35 2.02; C 1.20 4.62 2.14; C 0.65 5.93 2.06"}}, {"copies": 3, "per_nm²": 2.8, "each_further_copy_eV": {"rev-vdW-DF2": -1.75, "r²SCAN+rVV10": -2.03, "optB88-vdW": -1.71, "RPBE": -0.02, "range": "2.01 eV, 146% of their mean size (0.32 eV without RPBE)", "signs": "too near zero to tell"}, "mean_of_all_copies_eV": {"rev-vdW-DF2": -2.47, "r²SCAN+rVV10": -2.82, "optB88-vdW": -2.41, "RPBE": -1.15}, "in_rev-vdW-DF2": {"copies_by_their_bonds": {"C to 1 Rh (×4)": 3}, "bonds_to_the_slab_Å": {"C–Rh": "2.08 to 2.33"}, "to_the_nearest_other_copy_Å": "3.33 to 3.54", "mean_bader_charge_e": -0.23, "work_function_eV": 4.2, "largest_move_of_a_slab_atom_Å": 0.14, "structure_Å": "C 6.96 0.47 2.03; C 5.68 1.17 2.10; C 4.42 0.52 1.93; C 4.29 -0.89 1.52; C 3.04 3.54 2.20; C 2.60 4.85 1.92; C 1.23 5.32 2.08; C 0.13 4.43 2.07; C 8.89 7.55 2.01; C 7.56 8.13 2.10; C 6.38 7.36 1.90; C 6.38 5.93 1.53"}}, {"copies": 4, "per_nm²": 3.7, "each_further_copy_eV": {"rev-vdW-DF2": -1.42, "r²SCAN+rVV10": -1.83, "optB88-vdW": -1.32, "RPBE": 0.77, "range": "2.60 eV, 195% of their mean size (0.51 eV without RPBE)", "signs": "differ, but only by RPBE's"}, "mean_of_all_copies_eV": {"rev-vdW-DF2": -2.21, "r²SCAN+rVV10": -2.57, "optB88-vdW": -2.14, "RPBE": -0.67}, "in_rev-vdW-DF2": {"copies_by_their_bonds": {"C to 1 Rh (×4)": 4}, "bonds_to_the_slab_Å": {"C–Rh": "2.11 to 2.28"}, "to_the_nearest_other_copy_Å": "3.19 to 3.25", "mean_bader_charge_e": -0.24, "work_function_eV": 4.05, "largest_move_of_a_slab_atom_Å": 0.22, "structure_Å": "C 4.79 10.60 2.09; C 3.61 11.44 2.13; C 2.31 10.89 1.93; C 2.11 9.49 1.54; C 8.81 6.30 2.21; C 8.63 7.70 2.16; C 7.32 8.33 2.16; C 6.14 7.56 1.93; C 4.04 4.45 1.62; C 2.80 4.06 2.18; C 1.64 4.94 2.20; C 1.65 6.27 1.73; C 8.75 3.23 1.32; C 9.53 2.03 1.09; C 10.90 1.86 1.42; C 11.64 0.63 1.23"}}, {"copies": 5, "per_nm²": 4.7, "each_further_copy_eV": {"rev-vdW-DF2": 1.8, "r²SCAN+rVV10": 1.63, "optB88-vdW": 1.79, "RPBE": 3.03, "range": "1.40 eV, 68% of their mean size (0.17 eV without RPBE)", "signs": "agree"}, "mean_of_all_copies_eV": {"rev-vdW-DF2": -1.41, "r²SCAN+rVV10": -1.73, "optB88-vdW": -1.35, "RPBE": 0.07}, "in_rev-vdW-DF2": {"copies_by_their_bonds": {"C to 1 Rh (×4)": 3, "C to 1 Rh (×2)": 1, "C to 1 Rh; C to 2 Rh": 1}, "bonds_to_the_slab_Å": {"C–Rh": "2.09 to 2.49"}, "to_the_nearest_other_copy_Å": "2.84 to 3.26", "mean_bader_charge_e": -0.24, "work_function_eV": 3.93, "largest_move_of_a_slab_atom_Å": 0.28, "structure_Å": "C -1.00 8.48 1.64; C -0.84 7.42 2.54; C -1.76 7.15 3.63; C -1.54 6.23 4.60; C 3.85 0.93 1.88; C 3.20 2.18 2.15; C 1.82 2.52 1.94; C 0.83 1.67 1.30; C 6.20 9.73 1.89; C 5.01 10.38 2.36; C 5.07 11.59 3.18; C 6.12 11.99 3.91; C 3.18 4.98 1.55; C 1.97 5.78 1.48; C 2.10 7.14 0.94; C 3.35 7.88 1.12; C 6.43 5.89 1.63; C 6.43 4.53 1.23; C 7.63 3.70 1.22; C 8.91 4.15 1.62"}}], "denser_layers": "The search stopped once further copies bound over 3.5 eV more weakly than a lone one on PET-MAD. Beyond 4 in the cell further copies are unbound against CH2CHCHCH2(g) in every method, so those rows are forced packings. A real layer may saturate well before that.", "lower_structures": ["In rev-vdW-DF2, with 5 in the cell, a start in which a copy rose out of contact with the slab ended 1.08 eV a cell lower, so that layer is at best metastable."], "whether_the_methods_agree_on_further_copies": {"margin_eV": 0.05, "on_each_member's_sign": {"agree": 3, "disagree": 1, "too_close_to_tell": 1}, "on_each_pair's_order": {"agree": 9, "disagree": 0, "too_close_to_tell": 1}}, "run_times": ["a search for a fragment's layers with the learned potential PET-MAD (132 atoms): 2,309 s on 16 vCPUs (AMD EPYC).", "anneals by molecular dynamics, and relaxations with a learned potential, and not DFT, 5 runs (82 to 122 atoms): 79 to 110 s each on one shared H100.", "relaxations with a learned potential, and not DFT, 5 runs (82 to 122 atoms): 1 to 3 s each on one shared H100.", "rev-vdW-DF2 relaxation of a slab in our DFT code, 23 runs (72 to 122 atoms): 34 to 858 s each on 16 vCPUs (AMD EPYC, Intel Xeon).", "rev-vdW-DF2 single point on a slab in our DFT code, with a search for lower electronic states, 7 runs (72 to 122 atoms): 21 to 824 s each on 16 vCPUs (AMD EPYC).", "r²SCAN+rVV10 single point on a slab in our DFT code, with a search for lower electronic states, 6 runs (72 to 122 atoms): 139 to 424 s each on 16 vCPUs (AMD EPYC, Intel Xeon).", "optB88-vdW single point on a slab in our DFT code, with a search for lower electronic states, 6 runs (72 to 122 atoms): 38 to 112 s each on 16 vCPUs (AMD EPYC).", "RPBE single point on a slab in our DFT code, with a search for lower electronic states, 6 runs (72 to 122 atoms): 29 to 89 s each on 16 vCPUs (AMD EPYC, Intel Xeon)."]}